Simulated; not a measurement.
{"formula": "C10H9I3N2", "space_group": "P-1", "property": "orbital make-up of the electronic states", "method": {"name": "r²SCAN+rVV10, with Löwdin's projections of the states", "program": "our DFT code", "known_error": "In our tests on 61 crystals, our DFT code and VASP agreed within 0.05 eV on a centre and 1 point on a share nine times in ten, but another choice of orbitals often changes a share by 10 to 60% of itself, and typically moves a centre by 0.1 eV, or by 0.3 for an early metal's d and 0.7 for a metal's p."}, "notes": ["Our DFT code projects the states on free atoms' orbitals, made orthogonal by Löwdin's method, and our own script averages over energy, so counts and shares are approximate.", "A shell's centre is the mean energy of the middle 80% of its filled states, over all its element's atoms, and its marks are the means around their 10% and 90% points. Its count includes its share of the bonds, so a formally empty shell has one too.", "Energies are from the valence-band top, and states are counted down to −12 eV. A shell may have gaps between its marks, so its centre is a mean and needn't be a level. Weight in a distant band can pull a mark far out, and the centre too.", "The shares of the highest filled and the lowest empty state are means over any states that are degenerate with them. Those within 0.3 eV can differ, since a flatter band nearby can outweigh that state.", "The rest of the states lies in shells that aren't named, such as most elements' outer s, or in no orbital, as between the atoms.", "These states are calculated without spin–orbit coupling, which would split I 5p.", "The remaining notes are on the crystal's structure and ground state.", "With spin–orbit coupling a gap in r²SCAN+rVV10 is usually too narrow, so it needn't be nearer the real one than the gap without."], "caution": "Some of these results are doubtful; see the notes after them.", "values": {"filled_shells": {"C 2p": {"electrons_per_atom": 2.6, "centre_eV": -5.66, "lower_mark_eV": -9.6, "upper_mark_eV": -2.2}, "H 1s": {"electrons_per_atom": 0.6, "centre_eV": -6.81, "lower_mark_eV": -10.4, "upper_mark_eV": -4.2}, "N 2p": {"electrons_per_atom": 3.3, "centre_eV": -5.77, "lower_mark_eV": -10.5, "upper_mark_eV": -2.1}, "I 5p": {"electrons_per_atom": 5.2, "centre_eV": -1.3, "lower_mark_eV": -3.5, "upper_mark_eV": -0.3}}, "shares_within_0.3_eV_of_the_valence_band_top_percent": {"I 5p": 97, "C 2p": 1, "the rest": 1}, "shares_within_0.3_eV_of_the_conduction_band_bottom_percent": {"C 2p": 48, "I 5p": 31, "N 2p": 17, "the rest": 4}, "shares_of_the_highest_filled_state_percent": {"I 5p": 98, "C 2p": 1}, "shares_of_the_lowest_empty_state_percent": {"I 5p": 91, "C 2p": 2, "the rest": 6}}, "structure": {"cell": {"a": 8.76, "b": 9.647, "c": 9.451, "alpha": 109.05, "beta": 101.63, "gamma": 110.85}, "sites": [["C", "2i", 0.1102, 0.1734, 0.3776], ["C", "2i", 0.118, 0.0349, 0.3825], ["C", "2i", 0.1665, 0.4867, 0.3533], ["C", "2i", 0.172, 0.6335, 0.3585], ["C", "2i", 0.2299, 0.4792, 0.4971], ["C", "2i", 0.2357, 0.3289, 0.4974], ["C", "2i", 0.29, 0.619, 0.6408], ["C", "2i", 0.2872, 0.7595, 0.6349], ["C", "2i", 0.3688, 0.1957, 0.6163], ["C", "2i", 0.3674, 0.3385, 0.6178], ["H", "2i", 0.006, 0.1592, 0.2815], ["H", "2i", 0.0245, 0.9109, 0.2939], ["H", "2i", 0.1184, 0.3827, 0.2379], ["H", "2i", 0.1283, 0.6446, 0.2487], ["H", "2i", 0.2437, 0.9345, 0.5006], ["H", "2i", 0.3355, 0.6191, 0.7562], ["H", "2i", 0.3325, 0.8697, 0.7446], ["H", "2i", 0.4662, 0.1953, 0.7074], ["H", "2i", 0.4688, 0.4557, 0.7124], ["N", "2i", 0.2316, 0.7675, 0.4965], ["N", "2i", 0.2449, 0.0489, 0.5008], ["I", "2i", 0.2383, 0.4478, 0.9671], ["I", "2i", 0.2633, 0.1693, 0.0182], ["I", "2i", 0.2691, 0.8804, 0.061]], "relaxed_in": "r²SCAN+rVV10", "starting_structure": "a measured one from the Crystallography Open Database"}, "ground_state": {"method": "r²SCAN+rVV10", "program": "our DFT code", "energy_above_hull_meV_per_atom": 220, "magnetic_order": "none"}, "notes_on_the_results": {"notes": ["What a shell has below the lowest energy that is counted, as in the 2s bands of N, O and F, is left out, so its count can be short. That limit may run through a band here, so the marks and centres of H 1s and N 2p may depend on it.", "The remaining notes are on the crystal's structure and ground state.", "In our tests on crystals of molecules, so narrow a gap in r²SCAN+rVV10 was typically 25 to 40% narrower than HSE06's, which may itself be too narrow."]}, "run_times": {"this_property": ["Our DFT code, r²SCAN+rVV10 single point with density of states (48 atoms, 36 k-points, 392-point k-mesh for the density of states): 6.1 min on 16 vCPUs (Intel Xeon)."]}}